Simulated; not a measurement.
{"series": "Pairs of H in oxygen vacancies in amorphous In–Ga–Zn oxide (In:Ga:Zn = 1:2:1)", "what_changes": "the site, named by the metals about the O that was taken out", "about": "These values are gathered from the members' own records, and the series may have further members that aren't given here. A pair of members is compared in the methods that have both. The methods disagree on it if two put it in opposite orders, each by more than any stated margin, and it's otherwise too close to tell if one is within that margin. Signs are counted likewise. A percentage is null where the mean size is within the margin. Agreement between methods doesn't show that they're right.", "quantities": [{"quantity": "the level (+2/0) from the conduction edge, in eV", "methods_and_checks": ["Plane-wave PAW DFT, in periodic amorphous cells of about 72 metal atoms that a learned potential quenched and r²SCAN relaxed. r²SCAN found the structures, and the hybrids are single points there. DD-PBE0 has 1/ε∞ of exact exchange, and HISS is a double range-separated hybrid. \"HSE06, relaxed\" is no single point, but has each structure converged again in HSE06. At each charge DFT relaxed starting structures about the site, and for a full shell that stayed there a learned potential proposed more. The lowest form at the site was taken, which needn't be the lowest in the cell. Where hops were searched, it then settled, step by step, into any lower minimum that it reaches with its electrons kept, either over less than 0.2 eV or, if that minimum is no hop away, by a way no higher than its lowest hop. Values are for the settled form unless they say otherwise. At charge 0 only forms with both H on metals were searched, and others may lie lower. At +2, which was searched less widely, the pair is H₂, or one H on metal with a hydroxyl near it. A formation energy has the Fermi level at the conduction edge, counts O from ½O₂ and H from ½H₂ at rest, and has Kumagai and Oba's correction for a charge's images. A level (q/q′) is the Fermi level at which those charges tie. Levels are counted from the same method's conduction edge in the perfect cell, with its atoms at rest, so a negative one is in the gap and a positive one in the band. A site that has no such form, as one that traps nothing, has no value. From each method's conduction edge, 29 levels lay on average 0.57 eV higher in r²SCAN than in the RPA with G₀W₀'s edge, and 0.40 higher in HSE06 (19 and 14% of G₀W₀'s gap). DD-PBE0's and HISS's differed from the RPA's by 2 and 5% of it (root mean squares), though their gaps are 17% wider. In a larger sample r²SCAN's offset from the RPA was about 60% greater in Ga₂O₃ than in In-rich films, and HSE06's 35% (from seven and eight levels), so both probably understate a fall in levels with Ga. Shallow forms may ionise in a larger cell, and are commonest in films with little Ga. We found no measured thermodynamic level or formation energy of this defect in an amorphous film, so those and their trends with composition are unchecked. HSE06's gap of amorphous InGaZnO₄ is 21% under measured ones, and DD-PBE0's and HISS's are 8 to 9% over."], "members": [{"member": "cell 1, site 132 (InGa2Zn)", "r²SCAN": 0.59, "HSE06": 0.38, "DD-PBE0": -0.08, "HISS": -0.04, "HSE06, relaxed": 0.35}, {"member": "cell 2, site 126 (In3)", "note": "Its defect led to a lower form of the cell.", "r²SCAN": 0.9, "HSE06": 0.71, "DD-PBE0": 0.27, "HISS": 0.4, "HSE06, relaxed": 0.67}, {"member": "cell 3, site 150 (InGa2Zn)", "r²SCAN": 0.76, "HSE06": 0.56, "DD-PBE0": 0.11, "HISS": 0.18, "HSE06, relaxed": 0.52}, {"member": "cell 4, site 90 (GaZn3)", "r²SCAN": 0.75, "HSE06": 0.62, "DD-PBE0": 0.19, "HISS": 0.31, "HSE06, relaxed": 0.6}, {"member": "cell 5, site 157 (In2GaZn)", "r²SCAN": 0.57, "HSE06": 0.4, "DD-PBE0": -0.04, "HISS": 0.1, "HSE06, relaxed": 0.37}, {"member": "cell 6, site 161 (InGaZn)", "r²SCAN": 0.59, "HSE06": 0.38, "DD-PBE0": -0.07, "HISS": -0.03, "HSE06, relaxed": 0.33}, {"member": "cell 7, site 159 (Ga2Zn)", "r²SCAN": 0.46, "HSE06": 0.32, "DD-PBE0": -0.11, "HISS": -0.01, "HSE06, relaxed": 0.29}, {"member": "cell 8, site 113 (Ga2Zn)", "r²SCAN": 0.98, "HSE06": 0.83, "DD-PBE0": 0.38, "HISS": 0.44, "HSE06, relaxed": 0.8}], "agreement": {"margin": 0.05, "all methods": {"on_each_member's_sign": {"agree": 4, "disagree": 3, "too_close_to_tell": 1}, "on_each_pair's_order": {"agree": 21, "disagree": 0, "too_close_to_tell": 7}}, "HSE06 against r²SCAN": {"on_each_member's_sign": {"agree": 8, "disagree": 0}, "on_each_pair's_order": {"agree": 24, "disagree": 0, "too_close_to_tell": 4}, "mean_difference": -0.175, "mean_absolute_difference_as_percent_of_the_mean_size": 25.0, "mean_absolute_difference_in_changes_between_members_as_percent_of_their_mean_size": 18.1}, "DD-PBE0 against r²SCAN": {"on_each_member's_sign": {"agree": 4, "disagree": 3, "too_close_to_tell": 1}, "on_each_pair's_order": {"agree": 22, "disagree": 0, "too_close_to_tell": 6}, "mean_difference": -0.619, "mean_absolute_difference_as_percent_of_the_mean_size": 88.4, "mean_absolute_difference_in_changes_between_members_as_percent_of_their_mean_size": 23.3}, "HISS against r²SCAN": {"on_each_member's_sign": {"agree": 5, "disagree": 0, "too_close_to_tell": 3}, "on_each_pair's_order": {"agree": 21, "disagree": 0, "too_close_to_tell": 7}, "mean_difference": -0.531, "mean_absolute_difference_as_percent_of_the_mean_size": 75.9, "mean_absolute_difference_in_changes_between_members_as_percent_of_their_mean_size": 41.1}, "HSE06, relaxed against r²SCAN": {"on_each_member's_sign": {"agree": 8, "disagree": 0}, "on_each_pair's_order": {"agree": 23, "disagree": 0, "too_close_to_tell": 5}, "mean_difference": -0.209, "mean_absolute_difference_as_percent_of_the_mean_size": 29.8, "mean_absolute_difference_in_changes_between_members_as_percent_of_their_mean_size": 22.3}}}, {"quantity": "the level (+2/0) from the conduction edge once each charge has made the most downhill of its lowest few hops, if any, in eV", "methods_and_checks": ["Plane-wave PAW DFT, in periodic amorphous cells of about 72 metal atoms that a learned potential quenched and r²SCAN relaxed. r²SCAN found the structures, and the hybrids are single points there. DD-PBE0 has 1/ε∞ of exact exchange, and HISS is a double range-separated hybrid. \"HSE06, relaxed\" is no single point, but has each structure converged again in HSE06. At each charge DFT relaxed starting structures about the site, and for a full shell that stayed there a learned potential proposed more. The lowest form at the site was taken, which needn't be the lowest in the cell. Where hops were searched, it then settled, step by step, into any lower minimum that it reaches with its electrons kept, either over less than 0.2 eV or, if that minimum is no hop away, by a way no higher than its lowest hop. Values are for the settled form unless they say otherwise. At charge 0 only forms with both H on metals were searched, and others may lie lower. At +2, which was searched less widely, the pair is H₂, or one H on metal with a hydroxyl near it. A formation energy has the Fermi level at the conduction edge, counts O from ½O₂ and H from ½H₂ at rest, and has Kumagai and Oba's correction for a charge's images. A level (q/q′) is the Fermi level at which those charges tie. Levels are counted from the same method's conduction edge in the perfect cell, with its atoms at rest, so a negative one is in the gap and a positive one in the band. A site that has no such form, as one that traps nothing, has no value. From each method's conduction edge, 29 levels lay on average 0.57 eV higher in r²SCAN than in the RPA with G₀W₀'s edge, and 0.40 higher in HSE06 (19 and 14% of G₀W₀'s gap). DD-PBE0's and HISS's differed from the RPA's by 2 and 5% of it (root mean squares), though their gaps are 17% wider. In a larger sample r²SCAN's offset from the RPA was about 60% greater in Ga₂O₃ than in In-rich films, and HSE06's 35% (from seven and eight levels), so both probably understate a fall in levels with Ga. Shallow forms may ionise in a larger cell, and are commonest in films with little Ga. We found no measured thermodynamic level or formation energy of this defect in an amorphous film, so those and their trends with composition are unchecked. HSE06's gap of amorphous InGaZnO₄ is 21% under measured ones, and DD-PBE0's and HISS's are 8 to 9% over."], "members": [{"member": "cell 1, site 132 (InGa2Zn)", "r²SCAN": 0.46, "HSE06": 0.2, "DD-PBE0": -0.26, "HISS": -0.19, "HSE06, relaxed": 0.17}, {"member": "cell 2, site 126 (In3)", "note": "Its defect led to a lower form of the cell.", "r²SCAN": 0.81, "HSE06": 0.62, "DD-PBE0": 0.19, "HISS": 0.39, "HSE06, relaxed": 0.58}, {"member": "cell 3, site 150 (InGa2Zn)", "r²SCAN": 0.76, "HSE06": 0.56, "DD-PBE0": 0.11, "HISS": 0.18, "HSE06, relaxed": 0.52}, {"member": "cell 4, site 90 (GaZn3)", "r²SCAN": 0.68, "HSE06": 0.56, "DD-PBE0": 0.13, "HISS": 0.22, "HSE06, relaxed": 0.54}, {"member": "cell 5, site 157 (In2GaZn)", "r²SCAN": 0.29, "HSE06": 0.14, "DD-PBE0": -0.28, "HISS": -0.13, "HSE06, relaxed": 0.11}, {"member": "cell 6, site 161 (InGaZn)", "r²SCAN": 0.59, "HSE06": 0.38, "DD-PBE0": -0.07, "HISS": -0.03, "HSE06, relaxed": 0.33}, {"member": "cell 7, site 159 (Ga2Zn)", "r²SCAN": 0.39, "HSE06": 0.15, "DD-PBE0": -0.29, "HISS": -0.19, "HSE06, relaxed": 0.12}, {"member": "cell 8, site 113 (Ga2Zn)", "r²SCAN": 0.82, "HSE06": 0.68, "DD-PBE0": 0.25, "HISS": 0.36, "HSE06, relaxed": 0.65}], "agreement": {"margin": 0.05, "all methods": {"on_each_member's_sign": {"agree": 4, "disagree": 4}, "on_each_pair's_order": {"agree": 21, "disagree": 2, "too_close_to_tell": 5}}, "HSE06 against r²SCAN": {"on_each_member's_sign": {"agree": 8, "disagree": 0}, "on_each_pair's_order": {"agree": 23, "disagree": 0, "too_close_to_tell": 5}, "mean_difference": -0.189, "mean_absolute_difference_as_percent_of_the_mean_size": 31.5, "mean_absolute_difference_in_changes_between_members_as_percent_of_their_mean_size": 24.6}, "DD-PBE0 against r²SCAN": {"on_each_member's_sign": {"agree": 4, "disagree": 4}, "on_each_pair's_order": {"agree": 22, "disagree": 0, "too_close_to_tell": 6}, "mean_difference": -0.627, "mean_absolute_difference_as_percent_of_the_mean_size": 104.6, "mean_absolute_difference_in_changes_between_members_as_percent_of_their_mean_size": 30.0}, "HISS against r²SCAN": {"on_each_member's_sign": {"agree": 4, "disagree": 3, "too_close_to_tell": 1}, "on_each_pair's_order": {"agree": 22, "disagree": 2, "too_close_to_tell": 4}, "mean_difference": -0.524, "mean_absolute_difference_as_percent_of_the_mean_size": 87.3, "mean_absolute_difference_in_changes_between_members_as_percent_of_their_mean_size": 45.4}, "HSE06, relaxed against r²SCAN": {"on_each_member's_sign": {"agree": 8, "disagree": 0}, "on_each_pair's_order": {"agree": 22, "disagree": 0, "too_close_to_tell": 6}, "mean_difference": -0.223, "mean_absolute_difference_as_percent_of_the_mean_size": 37.1, "mean_absolute_difference_in_changes_between_members_as_percent_of_their_mean_size": 26.5}}}, {"quantity": "the formation energy at charge +2, in eV", "methods_and_checks": ["Plane-wave PAW DFT, in periodic amorphous cells of about 72 metal atoms that a learned potential quenched and r²SCAN relaxed. r²SCAN found the structures, and the hybrids are single points there. DD-PBE0 has 1/ε∞ of exact exchange, and HISS is a double range-separated hybrid. \"HSE06, relaxed\" is no single point, but has each structure converged again in HSE06. At each charge DFT relaxed starting structures about the site, and for a full shell that stayed there a learned potential proposed more. The lowest form at the site was taken, which needn't be the lowest in the cell. Where hops were searched, it then settled, step by step, into any lower minimum that it reaches with its electrons kept, either over less than 0.2 eV or, if that minimum is no hop away, by a way no higher than its lowest hop. Values are for the settled form unless they say otherwise. At charge 0 only forms with both H on metals were searched, and others may lie lower. At +2, which was searched less widely, the pair is H₂, or one H on metal with a hydroxyl near it. A formation energy has the Fermi level at the conduction edge, counts O from ½O₂ and H from ½H₂ at rest, and has Kumagai and Oba's correction for a charge's images. A level (q/q′) is the Fermi level at which those charges tie. Levels are counted from the same method's conduction edge in the perfect cell, with its atoms at rest, so a negative one is in the gap and a positive one in the band. A site that has no such form, as one that traps nothing, has no value. From each method's conduction edge, 29 levels lay on average 0.57 eV higher in r²SCAN than in the RPA with G₀W₀'s edge, and 0.40 higher in HSE06 (19 and 14% of G₀W₀'s gap). DD-PBE0's and HISS's differed from the RPA's by 2 and 5% of it (root mean squares), though their gaps are 17% wider. In a larger sample r²SCAN's offset from the RPA was about 60% greater in Ga₂O₃ than in In-rich films, and HSE06's 35% (from seven and eight levels), so both probably understate a fall in levels with Ga. Shallow forms may ionise in a larger cell, and are commonest in films with little Ga. We found no measured thermodynamic level or formation energy of this defect in an amorphous film, so those and their trends with composition are unchecked. HSE06's gap of amorphous InGaZnO₄ is 21% under measured ones, and DD-PBE0's and HISS's are 8 to 9% over."], "members": [{"member": "cell 1, site 132 (InGa2Zn)", "r²SCAN": 2.59, "HSE06": 2.83, "DD-PBE0": 3.75, "HISS": 3.74, "HSE06, relaxed": 2.9}, {"member": "cell 2, site 126 (In3)", "note": "Its own metals are In2GaZn. Its defect led to a lower form of the cell.", "r²SCAN": 1.88, "HSE06": 2.19, "DD-PBE0": 3.13, "HISS": 3.2, "HSE06, relaxed": 2.27}, {"member": "cell 3, site 150 (InGa2Zn)", "r²SCAN": 2.88, "HSE06": 3.15, "DD-PBE0": 4.07, "HISS": 4.13, "HSE06, relaxed": 3.21}, {"member": "cell 4, site 90 (GaZn3)", "r²SCAN": 2.11, "HSE06": 2.34, "DD-PBE0": 3.24, "HISS": 3.23, "HSE06, relaxed": 2.38}, {"member": "cell 5, site 157 (In2GaZn)", "r²SCAN": 2.79, "HSE06": 2.99, "DD-PBE0": 3.87, "HISS": 3.74, "HSE06, relaxed": 3.05}, {"member": "cell 6, site 161 (InGaZn)", "r²SCAN": 2.44, "HSE06": 2.76, "DD-PBE0": 3.67, "HISS": 3.77, "HSE06, relaxed": 2.84}, {"member": "cell 7, site 159 (Ga2Zn)", "r²SCAN": 2.6, "HSE06": 2.78, "DD-PBE0": 3.67, "HISS": 3.7, "HSE06, relaxed": 2.83}, {"member": "cell 8, site 113 (Ga2Zn)", "r²SCAN": 2.32, "HSE06": 2.54, "DD-PBE0": 3.45, "HISS": 3.53, "HSE06, relaxed": 2.59}], "agreement": {"margin": 0.05, "all methods": {"on_each_member's_sign": {"agree": 8, "disagree": 0}, "on_each_pair's_order": {"agree": 21, "disagree": 1, "too_close_to_tell": 6}}, "HSE06 against r²SCAN": {"on_each_member's_sign": {"agree": 8, "disagree": 0}, "on_each_pair's_order": {"agree": 26, "disagree": 0, "too_close_to_tell": 2}, "mean_difference": 0.246, "mean_absolute_difference_as_percent_of_the_mean_size": 10.0, "mean_absolute_difference_in_changes_between_members_as_percent_of_their_mean_size": 14.8}, "DD-PBE0 against r²SCAN": {"on_each_member's_sign": {"agree": 8, "disagree": 0}, "on_each_pair's_order": {"agree": 26, "disagree": 0, "too_close_to_tell": 2}, "mean_difference": 1.16, "mean_absolute_difference_as_percent_of_the_mean_size": 47.1, "mean_absolute_difference_in_changes_between_members_as_percent_of_their_mean_size": 19.5}, "HISS against r²SCAN": {"on_each_member's_sign": {"agree": 8, "disagree": 0}, "on_each_pair's_order": {"agree": 21, "disagree": 1, "too_close_to_tell": 6}, "mean_difference": 1.18, "mean_absolute_difference_as_percent_of_the_mean_size": 48.1, "mean_absolute_difference_in_changes_between_members_as_percent_of_their_mean_size": 37.0}, "HSE06, relaxed against r²SCAN": {"on_each_member's_sign": {"agree": 8, "disagree": 0}, "on_each_pair's_order": {"agree": 26, "disagree": 0, "too_close_to_tell": 2}, "mean_difference": 0.307, "mean_absolute_difference_as_percent_of_the_mean_size": 12.5, "mean_absolute_difference_in_changes_between_members_as_percent_of_their_mean_size": 18.1}}}, {"quantity": "the formation energy at charge 0, in eV", "methods_and_checks": ["Plane-wave PAW DFT, in periodic amorphous cells of about 72 metal atoms that a learned potential quenched and r²SCAN relaxed. r²SCAN found the structures, and the hybrids are single points there. DD-PBE0 has 1/ε∞ of exact exchange, and HISS is a double range-separated hybrid. \"HSE06, relaxed\" is no single point, but has each structure converged again in HSE06. At each charge DFT relaxed starting structures about the site, and for a full shell that stayed there a learned potential proposed more. The lowest form at the site was taken, which needn't be the lowest in the cell. Where hops were searched, it then settled, step by step, into any lower minimum that it reaches with its electrons kept, either over less than 0.2 eV or, if that minimum is no hop away, by a way no higher than its lowest hop. Values are for the settled form unless they say otherwise. At charge 0 only forms with both H on metals were searched, and others may lie lower. At +2, which was searched less widely, the pair is H₂, or one H on metal with a hydroxyl near it. A formation energy has the Fermi level at the conduction edge, counts O from ½O₂ and H from ½H₂ at rest, and has Kumagai and Oba's correction for a charge's images. A level (q/q′) is the Fermi level at which those charges tie. Levels are counted from the same method's conduction edge in the perfect cell, with its atoms at rest, so a negative one is in the gap and a positive one in the band. A site that has no such form, as one that traps nothing, has no value. From each method's conduction edge, 29 levels lay on average 0.57 eV higher in r²SCAN than in the RPA with G₀W₀'s edge, and 0.40 higher in HSE06 (19 and 14% of G₀W₀'s gap). DD-PBE0's and HISS's differed from the RPA's by 2 and 5% of it (root mean squares), though their gaps are 17% wider. In a larger sample r²SCAN's offset from the RPA was about 60% greater in Ga₂O₃ than in In-rich films, and HSE06's 35% (from seven and eight levels), so both probably understate a fall in levels with Ga. Shallow forms may ionise in a larger cell, and are commonest in films with little Ga. We found no measured thermodynamic level or formation energy of this defect in an amorphous film, so those and their trends with composition are unchecked. HSE06's gap of amorphous InGaZnO₄ is 21% under measured ones, and DD-PBE0's and HISS's are 8 to 9% over."], "members": [{"member": "cell 1, site 132 (InGa2Zn)", "r²SCAN": 3.76, "HSE06": 3.6, "DD-PBE0": 3.59, "HISS": 3.67, "HSE06, relaxed": 3.6}, {"member": "cell 2, site 126 (In3)", "note": "Its defect led to a lower form of the cell.", "r²SCAN": 3.67, "HSE06": 3.61, "DD-PBE0": 3.66, "HISS": 3.99, "HSE06, relaxed": 3.62}, {"member": "cell 3, site 150 (InGa2Zn)", "r²SCAN": 4.4, "HSE06": 4.28, "DD-PBE0": 4.29, "HISS": 4.49, "HSE06, relaxed": 4.26}, {"member": "cell 4, site 90 (GaZn3)", "r²SCAN": 3.62, "HSE06": 3.57, "DD-PBE0": 3.62, "HISS": 3.84, "HSE06, relaxed": 3.57}, {"member": "cell 5, site 157 (In2GaZn)", "r²SCAN": 3.92, "HSE06": 3.79, "DD-PBE0": 3.79, "HISS": 3.94, "HSE06, relaxed": 3.79}, {"member": "cell 6, site 161 (InGaZn)", "r²SCAN": 3.62, "HSE06": 3.52, "DD-PBE0": 3.54, "HISS": 3.71, "HSE06, relaxed": 3.51}, {"member": "cell 7, site 159 (Ga2Zn)", "r²SCAN": 3.52, "HSE06": 3.43, "DD-PBE0": 3.44, "HISS": 3.68, "HSE06, relaxed": 3.41}, {"member": "cell 8, site 113 (Ga2Zn)", "r²SCAN": 4.28, "HSE06": 4.19, "DD-PBE0": 4.22, "HISS": 4.41, "HSE06, relaxed": 4.18}], "agreement": {"margin": 0.05, "all methods": {"on_each_member's_sign": {"agree": 8, "disagree": 0}, "on_each_pair's_order": {"agree": 19, "disagree": 2, "too_close_to_tell": 7}}, "HSE06 against r²SCAN": {"on_each_member's_sign": {"agree": 8, "disagree": 0}, "on_each_pair's_order": {"agree": 23, "disagree": 0, "too_close_to_tell": 5}, "mean_difference": -0.1, "mean_absolute_difference_as_percent_of_the_mean_size": 2.6, "mean_absolute_difference_in_changes_between_members_as_percent_of_their_mean_size": 11.7}, "DD-PBE0 against r²SCAN": {"on_each_member's_sign": {"agree": 8, "disagree": 0}, "on_each_pair's_order": {"agree": 22, "disagree": 1, "too_close_to_tell": 5}, "mean_difference": -0.08, "mean_absolute_difference_as_percent_of_the_mean_size": 2.1, "mean_absolute_difference_in_changes_between_members_as_percent_of_their_mean_size": 18.6}, "HISS against r²SCAN": {"on_each_member's_sign": {"agree": 8, "disagree": 0}, "on_each_pair's_order": {"agree": 19, "disagree": 2, "too_close_to_tell": 7}, "mean_difference": 0.117, "mean_absolute_difference_as_percent_of_the_mean_size": 3.6, "mean_absolute_difference_in_changes_between_members_as_percent_of_their_mean_size": 39.4}, "HSE06, relaxed against r²SCAN": {"on_each_member's_sign": {"agree": 8, "disagree": 0}, "on_each_pair's_order": {"agree": 23, "disagree": 0, "too_close_to_tell": 5}, "mean_difference": -0.106, "mean_absolute_difference_as_percent_of_the_mean_size": 2.8, "mean_absolute_difference_in_changes_between_members_as_percent_of_their_mean_size": 12.5}}}, {"quantity": "the energy of filling the same site's vacancy from H₂, from charge 0 to 0, for each H and with electrons at the conduction edge, in eV", "methods_and_checks": ["Plane-wave PAW DFT, in periodic amorphous cells of about 72 metal atoms that a learned potential quenched and r²SCAN relaxed. r²SCAN found the structures, and the hybrids are single points there. DD-PBE0 has 1/ε∞ of exact exchange, and HISS is a double range-separated hybrid. \"HSE06, relaxed\" is no single point, but has each structure converged again in HSE06. At each charge DFT relaxed starting structures about the site, and for a full shell that stayed there a learned potential proposed more. The lowest form at the site was taken, which needn't be the lowest in the cell. Where hops were searched, it then settled, step by step, into any lower minimum that it reaches with its electrons kept, either over less than 0.2 eV or, if that minimum is no hop away, by a way no higher than its lowest hop. Values are for the settled form unless they say otherwise. At charge 0 only forms with both H on metals were searched, and others may lie lower. At +2, which was searched less widely, the pair is H₂, or one H on metal with a hydroxyl near it. A formation energy has the Fermi level at the conduction edge, counts O from ½O₂ and H from ½H₂ at rest, and has Kumagai and Oba's correction for a charge's images. A level (q/q′) is the Fermi level at which those charges tie. Levels are counted from the same method's conduction edge in the perfect cell, with its atoms at rest, so a negative one is in the gap and a positive one in the band. A site that has no such form, as one that traps nothing, has no value. From each method's conduction edge, 29 levels lay on average 0.57 eV higher in r²SCAN than in the RPA with G₀W₀'s edge, and 0.40 higher in HSE06 (19 and 14% of G₀W₀'s gap). DD-PBE0's and HISS's differed from the RPA's by 2 and 5% of it (root mean squares), though their gaps are 17% wider. In a larger sample r²SCAN's offset from the RPA was about 60% greater in Ga₂O₃ than in In-rich films, and HSE06's 35% (from seven and eight levels), so both probably understate a fall in levels with Ga. Shallow forms may ionise in a larger cell, and are commonest in films with little Ga. We found no measured thermodynamic level or formation energy of this defect in an amorphous film, so those and their trends with composition are unchecked. HSE06's gap of amorphous InGaZnO₄ is 21% under measured ones, and DD-PBE0's and HISS's are 8 to 9% over."], "members": [{"member": "cell 1, site 132 (InGa2Zn)", "r²SCAN": 0.18, "HSE06": 0.22, "DD-PBE0": 0.18, "HISS": 0.07, "HSE06, relaxed": 0.22}, {"member": "cell 3, site 150 (InGa2Zn)", "r²SCAN": 0.34, "HSE06": 0.38, "DD-PBE0": 0.34, "HISS": 0.25, "HSE06, relaxed": 0.37}, {"member": "cell 4, site 90 (GaZn3)", "r²SCAN": 0.02, "HSE06": 0.06, "DD-PBE0": 0.02, "HISS": -0.09, "HSE06, relaxed": 0.06}, {"member": "cell 5, site 157 (In2GaZn)", "r²SCAN": 0.07, "HSE06": 0.12, "DD-PBE0": 0.09, "HISS": 0.02, "HSE06, relaxed": 0.11}, {"member": "cell 6, site 161 (InGaZn)", "r²SCAN": 0.03, "HSE06": 0.07, "DD-PBE0": 0.04, "HISS": -0.02, "HSE06, relaxed": 0.06}, {"member": "cell 7, site 159 (Ga2Zn)", "r²SCAN": -0.04, "HSE06": 0.02, "DD-PBE0": 0.01, "HISS": 0.01, "HSE06, relaxed": 0.02}], "agreement": {"margin": 0.05, "all methods": {"on_each_member's_sign": {"agree": 2, "disagree": 1, "too_close_to_tell": 3}, "on_each_pair's_order": {"agree": 8, "disagree": 1, "too_close_to_tell": 6}}, "HSE06 against r²SCAN": {"on_each_member's_sign": {"agree": 3, "disagree": 0, "too_close_to_tell": 3}, "on_each_pair's_order": {"agree": 10, "disagree": 0, "too_close_to_tell": 5}, "mean_difference": 0.045, "mean_absolute_difference_as_percent_of_the_mean_size": 39.7, "mean_absolute_difference_in_changes_between_members_as_percent_of_their_mean_size": 5.4}, "DD-PBE0 against r²SCAN": {"on_each_member's_sign": {"agree": 3, "disagree": 0, "too_close_to_tell": 3}, "on_each_pair's_order": {"agree": 10, "disagree": 0, "too_close_to_tell": 5}, "mean_difference": 0.0133, "mean_absolute_difference_as_percent_of_the_mean_size": 11.8, "mean_absolute_difference_in_changes_between_members_as_percent_of_their_mean_size": 13.2}, "HISS against r²SCAN": {"on_each_member's_sign": {"agree": 2, "disagree": 0, "too_close_to_tell": 4}, "on_each_pair's_order": {"agree": 8, "disagree": 1, "too_close_to_tell": 6}, "mean_difference": -0.06, "mean_absolute_difference_as_percent_of_the_mean_size": 67.6, "mean_absolute_difference_in_changes_between_members_as_percent_of_their_mean_size": 42.1}, "HSE06, relaxed against r²SCAN": {"on_each_member's_sign": {"agree": 3, "disagree": 0, "too_close_to_tell": 3}, "on_each_pair's_order": {"agree": 10, "disagree": 0, "too_close_to_tell": 5}, "mean_difference": 0.04, "mean_absolute_difference_as_percent_of_the_mean_size": 35.3, "mean_absolute_difference_in_changes_between_members_as_percent_of_their_mean_size": 7.4}}}, {"quantity": "the energy of filling the same site's vacancy from H₂, from charge +2 to 0, for each H and with electrons at the conduction edge, in eV", "methods_and_checks": ["Plane-wave PAW DFT, in periodic amorphous cells of about 72 metal atoms that a learned potential quenched and r²SCAN relaxed. r²SCAN found the structures, and the hybrids are single points there. DD-PBE0 has 1/ε∞ of exact exchange, and HISS is a double range-separated hybrid. \"HSE06, relaxed\" is no single point, but has each structure converged again in HSE06. At each charge DFT relaxed starting structures about the site, and for a full shell that stayed there a learned potential proposed more. The lowest form at the site was taken, which needn't be the lowest in the cell. Where hops were searched, it then settled, step by step, into any lower minimum that it reaches with its electrons kept, either over less than 0.2 eV or, if that minimum is no hop away, by a way no higher than its lowest hop. Values are for the settled form unless they say otherwise. At charge 0 only forms with both H on metals were searched, and others may lie lower. At +2, which was searched less widely, the pair is H₂, or one H on metal with a hydroxyl near it. A formation energy has the Fermi level at the conduction edge, counts O from ½O₂ and H from ½H₂ at rest, and has Kumagai and Oba's correction for a charge's images. A level (q/q′) is the Fermi level at which those charges tie. Levels are counted from the same method's conduction edge in the perfect cell, with its atoms at rest, so a negative one is in the gap and a positive one in the band. A site that has no such form, as one that traps nothing, has no value. From each method's conduction edge, 29 levels lay on average 0.57 eV higher in r²SCAN than in the RPA with G₀W₀'s edge, and 0.40 higher in HSE06 (19 and 14% of G₀W₀'s gap). DD-PBE0's and HISS's differed from the RPA's by 2 and 5% of it (root mean squares), though their gaps are 17% wider. In a larger sample r²SCAN's offset from the RPA was about 60% greater in Ga₂O₃ than in In-rich films, and HSE06's 35% (from seven and eight levels), so both probably understate a fall in levels with Ga. Shallow forms may ionise in a larger cell, and are commonest in films with little Ga. We found no measured thermodynamic level or formation energy of this defect in an amorphous film, so those and their trends with composition are unchecked. HSE06's gap of amorphous InGaZnO₄ is 21% under measured ones, and DD-PBE0's and HISS's are 8 to 9% over."], "members": [{"member": "cell 1, site 132 (InGa2Zn)", "r²SCAN": 0.06, "HSE06": -0.15, "DD-PBE0": -0.63, "HISS": -0.67, "HSE06, relaxed": -0.18}, {"member": "cell 3, site 150 (InGa2Zn)", "r²SCAN": 0.36, "HSE06": 0.17, "DD-PBE0": -0.31, "HISS": -0.27, "HSE06, relaxed": 0.13}, {"member": "cell 4, site 90 (GaZn3)", "r²SCAN": 0.36, "HSE06": 0.19, "DD-PBE0": -0.27, "HISS": -0.23, "HSE06, relaxed": 0.14}, {"member": "cell 5, site 157 (In2GaZn)", "r²SCAN": -0.11, "HSE06": -0.28, "DD-PBE0": -0.74, "HISS": -0.64, "HSE06, relaxed": -0.31}, {"member": "cell 6, site 161 (InGaZn)", "r²SCAN": -0.34, "HSE06": -0.51, "DD-PBE0": -0.97, "HISS": -0.91, "HSE06, relaxed": -0.55}, {"member": "cell 7, site 159 (Ga2Zn)", "r²SCAN": 0.1, "HSE06": -0.04, "DD-PBE0": -0.5, "HISS": -0.45, "HSE06, relaxed": -0.08}], "agreement": {"margin": 0.05, "all methods": {"on_each_member's_sign": {"agree": 2, "disagree": 4}, "on_each_pair's_order": {"agree": 12, "disagree": 0, "too_close_to_tell": 3}}, "HSE06 against r²SCAN": {"on_each_member's_sign": {"agree": 4, "disagree": 1, "too_close_to_tell": 1}, "on_each_pair's_order": {"agree": 13, "disagree": 0, "too_close_to_tell": 2}, "mean_difference": -0.175, "mean_absolute_difference_as_percent_of_the_mean_size": 78.9, "mean_absolute_difference_in_changes_between_members_as_percent_of_their_mean_size": 8.3}, "DD-PBE0 against r²SCAN": {"on_each_member's_sign": {"agree": 2, "disagree": 4}, "on_each_pair's_order": {"agree": 13, "disagree": 0, "too_close_to_tell": 2}, "mean_difference": -0.642, "mean_absolute_difference_as_percent_of_the_mean_size": 289.5, "mean_absolute_difference_in_changes_between_members_as_percent_of_their_mean_size": 11.5}, "HISS against r²SCAN": {"on_each_member's_sign": {"agree": 2, "disagree": 4}, "on_each_pair's_order": {"agree": 12, "disagree": 0, "too_close_to_tell": 3}, "mean_difference": -0.6, "mean_absolute_difference_as_percent_of_the_mean_size": 270.7, "mean_absolute_difference_in_changes_between_members_as_percent_of_their_mean_size": 25.5}, "HSE06, relaxed against r²SCAN": {"on_each_member's_sign": {"agree": 4, "disagree": 2}, "on_each_pair's_order": {"agree": 13, "disagree": 0, "too_close_to_tell": 2}, "mean_difference": -0.213, "mean_absolute_difference_as_percent_of_the_mean_size": 96.2, "mean_absolute_difference_in_changes_between_members_as_percent_of_their_mean_size": 8.1}}}, {"quantity": "the barrier of the lowest hop found at charge 0 (from two H on metals to one H on metal and a hydroxyl), in eV", "methods_and_checks": ["Plane-wave PAW DFT, in periodic amorphous cells of about 72 metal atoms that a learned potential quenched and r²SCAN relaxed. r²SCAN found the structures, and the hybrids are single points there. DD-PBE0 has 1/ε∞ of exact exchange, and HISS is a double range-separated hybrid. \"HSE06, relaxed\" is no single point, but has each structure converged again in HSE06. At each charge DFT relaxed starting structures about the site, and for a full shell that stayed there a learned potential proposed more. The lowest form at the site was taken, which needn't be the lowest in the cell. Where hops were searched, it then settled, step by step, into any lower minimum that it reaches with its electrons kept, either over less than 0.2 eV or, if that minimum is no hop away, by a way no higher than its lowest hop. Values are for the settled form unless they say otherwise. At charge 0 only forms with both H on metals were searched, and others may lie lower. At +2, which was searched less widely, the pair is H₂, or one H on metal with a hydroxyl near it. A hop moves an O or H by over 1.5 Å to another site, or changes what an H is bonded to. It keeps any trapped electrons at every minimum and saddle on its way, and in r²SCAN has a barrier back of at least 0.15 eV. Its barrier is r²SCAN's highest saddle over the start, with no zero-point energy or correction for images. Where it has several, those within 0.1 eV of that one were tested too, and some lower ones, as where its prefactor is large. Its rate adds the waiting time over any of them that lengthens the wait by a quarter or more in some method. An untested one may still be the slowest. A rate is along that one way, and counts no time in any minimum but the start. A hop's end may fall further. A single hop may be undone, so these aren't the activation energies of diffusion. A hop is a site's lowest of its sort in r²SCAN, even where the defect would sooner ionise. A site has no value where none of that sort was converged, and may have none where its search suggests a lower one, so those that have one needn't be typical. Nor has it one in a method in which the hop is shallow, with a filled level at its start or a counted saddle over the conduction edge or within 0.3 eV of it. Against the RPA at the same structures, 36 barriers of defects with H were on average 12% lower in r²SCAN, and 7 to 8% in HSE06 and DD-PBE0, while HISS's scattered by 12%. For 24 of bare vacancies, the root mean square difference was 5% in HSE06 and DD-PBE0, 10% in r²SCAN and 14% in HISS. Converged again in cells eight times as large, in r²SCAN at the lower cutoff, 61 barriers moved by 0.10 eV (root mean square; 12% of their mean), and most where the defect rearranges the film widely. Nine more had saddles whose filled level lay over r²SCAN's conduction edge or within 0.3 eV of it, and at least four of those ionised. Even with their electrons kept at the defect, the nine fell by 25% on average (17% in HSE06 at those structures), and two by over 75%. We found no measured barrier or rate that is known to be this defect's, so these values are unchecked. Models of films' anneals and transistors' drift that were built on like calculations have missed their tests against measurements."], "members": [{"member": "cell 1, site 132 (InGa2Zn)", "r²SCAN": 1.09, "HSE06": 1.14, "DD-PBE0": 1.19, "HISS": 1.3, "HSE06, relaxed": 1.15}, {"member": "cell 2, site 126 (In3)", "note": "Its defect led to a lower form of the cell.", "r²SCAN": 0.96, "HSE06": 1.0, "DD-PBE0": 1.03, "HISS": 1.15, "HSE06, relaxed": 1.0}, {"member": "cell 4, site 90 (GaZn3)", "r²SCAN": 1.36, "HSE06": 1.49, "DD-PBE0": 1.56, "HISS": 1.77, "HSE06, relaxed": 1.48}, {"member": "cell 6, site 161 (InGaZn)", "r²SCAN": 1.42, "HSE06": 1.45, "DD-PBE0": 1.49, "HISS": 1.63, "HSE06, relaxed": 1.44}, {"member": "cell 7, site 159 (Ga2Zn)", "r²SCAN": 0.98, "HSE06": 0.99, "DD-PBE0": 1.03, "HISS": 1.16, "HSE06, relaxed": 0.99}, {"member": "cell 8, site 113 (Ga2Zn)", "r²SCAN": 0.89, "HSE06": 0.91, "DD-PBE0": 0.95, "HISS": 1.09, "HSE06, relaxed": 0.91}], "agreement": {"margin": 0.05, "all methods": {"on_each_member's_sign": {"agree": 6, "disagree": 0}, "on_each_pair's_order": {"agree": 13, "disagree": 1, "too_close_to_tell": 1}}, "HSE06 against r²SCAN": {"on_each_member's_sign": {"agree": 6, "disagree": 0}, "on_each_pair's_order": {"agree": 13, "disagree": 0, "too_close_to_tell": 2}, "mean_difference": 0.0467, "mean_absolute_difference_as_percent_of_the_mean_size": 4.2, "mean_absolute_difference_in_changes_between_members_as_percent_of_their_mean_size": 17.7}, "DD-PBE0 against r²SCAN": {"on_each_member's_sign": {"agree": 6, "disagree": 0}, "on_each_pair's_order": {"agree": 13, "disagree": 1, "too_close_to_tell": 1}, "mean_difference": 0.0917, "mean_absolute_difference_as_percent_of_the_mean_size": 8.2, "mean_absolute_difference_in_changes_between_members_as_percent_of_their_mean_size": 22.0}, "HISS against r²SCAN": {"on_each_member's_sign": {"agree": 6, "disagree": 0}, "on_each_pair's_order": {"agree": 13, "disagree": 1, "too_close_to_tell": 1}, "mean_difference": 0.233, "mean_absolute_difference_as_percent_of_the_mean_size": 20.9, "mean_absolute_difference_in_changes_between_members_as_percent_of_their_mean_size": 30.8}, "HSE06, relaxed against r²SCAN": {"on_each_member's_sign": {"agree": 6, "disagree": 0}, "on_each_pair's_order": {"agree": 13, "disagree": 0, "too_close_to_tell": 2}, "mean_difference": 0.045, "mean_absolute_difference_as_percent_of_the_mean_size": 4.0, "mean_absolute_difference_in_changes_between_members_as_percent_of_their_mean_size": 17.4}}}, {"quantity": "the barrier of the lowest hop found at charge 0 (from two H on metals to H₂), in eV", "methods_and_checks": ["Plane-wave PAW DFT, in periodic amorphous cells of about 72 metal atoms that a learned potential quenched and r²SCAN relaxed. r²SCAN found the structures, and the hybrids are single points there. DD-PBE0 has 1/ε∞ of exact exchange, and HISS is a double range-separated hybrid. \"HSE06, relaxed\" is no single point, but has each structure converged again in HSE06. At each charge DFT relaxed starting structures about the site, and for a full shell that stayed there a learned potential proposed more. The lowest form at the site was taken, which needn't be the lowest in the cell. Where hops were searched, it then settled, step by step, into any lower minimum that it reaches with its electrons kept, either over less than 0.2 eV or, if that minimum is no hop away, by a way no higher than its lowest hop. Values are for the settled form unless they say otherwise. At charge 0 only forms with both H on metals were searched, and others may lie lower. At +2, which was searched less widely, the pair is H₂, or one H on metal with a hydroxyl near it. A hop moves an O or H by over 1.5 Å to another site, or changes what an H is bonded to. It keeps any trapped electrons at every minimum and saddle on its way, and in r²SCAN has a barrier back of at least 0.15 eV. Its barrier is r²SCAN's highest saddle over the start, with no zero-point energy or correction for images. Where it has several, those within 0.1 eV of that one were tested too, and some lower ones, as where its prefactor is large. Its rate adds the waiting time over any of them that lengthens the wait by a quarter or more in some method. An untested one may still be the slowest. A rate is along that one way, and counts no time in any minimum but the start. A hop's end may fall further. A single hop may be undone, so these aren't the activation energies of diffusion. A hop is a site's lowest of its sort in r²SCAN, even where the defect would sooner ionise. A site has no value where none of that sort was converged, and may have none where its search suggests a lower one, so those that have one needn't be typical. Nor has it one in a method in which the hop is shallow, with a filled level at its start or a counted saddle over the conduction edge or within 0.3 eV of it. Against the RPA at the same structures, 36 barriers of defects with H were on average 12% lower in r²SCAN, and 7 to 8% in HSE06 and DD-PBE0, while HISS's scattered by 12%. For 24 of bare vacancies, the root mean square difference was 5% in HSE06 and DD-PBE0, 10% in r²SCAN and 14% in HISS. Converged again in cells eight times as large, in r²SCAN at the lower cutoff, 61 barriers moved by 0.10 eV (root mean square; 12% of their mean), and most where the defect rearranges the film widely. Nine more had saddles whose filled level lay over r²SCAN's conduction edge or within 0.3 eV of it, and at least four of those ionised. Even with their electrons kept at the defect, the nine fell by 25% on average (17% in HSE06 at those structures), and two by over 75%. We found no measured barrier or rate that is known to be this defect's, so these values are unchecked. Models of films' anneals and transistors' drift that were built on like calculations have missed their tests against measurements."], "members": [{"member": "cell 1, site 132 (InGa2Zn)", "r²SCAN": 1.22, "HSE06": 1.28, "DD-PBE0": 1.33, "HISS": 1.45, "HSE06, relaxed": 1.29}, {"member": "cell 2, site 126 (In3)", "note": "Its defect led to a lower form of the cell.", "r²SCAN": 1.13, "HSE06": 1.23, "DD-PBE0": 1.3, "HISS": 1.49, "HSE06, relaxed": 1.22}, {"member": "cell 3, site 150 (InGa2Zn)", "r²SCAN": 1.37, "HSE06": 1.5, "DD-PBE0": 1.59, "HISS": 1.8, "HSE06, relaxed": 1.51}, {"member": "cell 4, site 90 (GaZn3)", "r²SCAN": 1.44, "HSE06": 1.57, "DD-PBE0": 1.63, "HISS": 1.78, "HSE06, relaxed": 1.57}, {"member": "cell 5, site 157 (In2GaZn)", "HSE06": 1.36, "DD-PBE0": 1.43, "HISS": 1.61, "HSE06, relaxed": 1.36}, {"member": "cell 6, site 161 (InGaZn)", "r²SCAN": 0.94, "HSE06": 1.04, "DD-PBE0": 1.09, "HISS": 1.19, "HSE06, relaxed": 1.03}, {"member": "cell 7, site 159 (Ga2Zn)", "HSE06": 1.3, "DD-PBE0": 1.34, "HISS": 1.36, "HSE06, relaxed": 1.31}, {"member": "cell 8, site 113 (Ga2Zn)", "r²SCAN": 0.74, "HSE06": 0.82, "DD-PBE0": 0.88, "HISS": 1.05, "HSE06, relaxed": 0.82}], "agreement": {"margin": 0.05, "all methods": {"on_each_member's_sign": {"agree": 8, "disagree": 0}, "on_each_pair's_order": {"agree": 23, "disagree": 1, "too_close_to_tell": 4}}, "DD-PBE0 against HSE06": {"on_each_member's_sign": {"agree": 8, "disagree": 0}, "on_each_pair's_order": {"agree": 24, "disagree": 0, "too_close_to_tell": 4}, "mean_difference": 0.0612, "mean_absolute_difference_as_percent_of_the_mean_size": 4.9, "mean_absolute_difference_in_changes_between_members_as_percent_of_their_mean_size": 6.4}, "HISS against HSE06": {"on_each_member's_sign": {"agree": 8, "disagree": 0}, "on_each_pair's_order": {"agree": 24, "disagree": 1, "too_close_to_tell": 3}, "mean_difference": 0.204, "mean_absolute_difference_as_percent_of_the_mean_size": 16.1, "mean_absolute_difference_in_changes_between_members_as_percent_of_their_mean_size": 31.3}, "HSE06, relaxed against HSE06": {"on_each_member's_sign": {"agree": 8, "disagree": 0}, "on_each_pair's_order": {"agree": 25, "disagree": 0, "too_close_to_tell": 3}, "mean_difference": 0.00125, "mean_absolute_difference_as_percent_of_the_mean_size": 0.5, "mean_absolute_difference_in_changes_between_members_as_percent_of_their_mean_size": 3.4}, "r²SCAN against HSE06": {"on_each_member's_sign": {"agree": 6, "disagree": 0}, "on_each_pair's_order": {"agree": 14, "disagree": 0, "too_close_to_tell": 1}, "mean_difference": -0.1, "mean_absolute_difference_as_percent_of_the_mean_size": 8.1, "mean_absolute_difference_in_changes_between_members_as_percent_of_their_mean_size": 9.7}}}, {"quantity": "the barrier of the lowest hop found at charge 0 (H moves among the metals), in eV", "methods_and_checks": ["Plane-wave PAW DFT, in periodic amorphous cells of about 72 metal atoms that a learned potential quenched and r²SCAN relaxed. r²SCAN found the structures, and the hybrids are single points there. DD-PBE0 has 1/ε∞ of exact exchange, and HISS is a double range-separated hybrid. \"HSE06, relaxed\" is no single point, but has each structure converged again in HSE06. At each charge DFT relaxed starting structures about the site, and for a full shell that stayed there a learned potential proposed more. The lowest form at the site was taken, which needn't be the lowest in the cell. Where hops were searched, it then settled, step by step, into any lower minimum that it reaches with its electrons kept, either over less than 0.2 eV or, if that minimum is no hop away, by a way no higher than its lowest hop. Values are for the settled form unless they say otherwise. At charge 0 only forms with both H on metals were searched, and others may lie lower. At +2, which was searched less widely, the pair is H₂, or one H on metal with a hydroxyl near it. A hop moves an O or H by over 1.5 Å to another site, or changes what an H is bonded to. It keeps any trapped electrons at every minimum and saddle on its way, and in r²SCAN has a barrier back of at least 0.15 eV. Its barrier is r²SCAN's highest saddle over the start, with no zero-point energy or correction for images. Where it has several, those within 0.1 eV of that one were tested too, and some lower ones, as where its prefactor is large. Its rate adds the waiting time over any of them that lengthens the wait by a quarter or more in some method. An untested one may still be the slowest. A rate is along that one way, and counts no time in any minimum but the start. A hop's end may fall further. A single hop may be undone, so these aren't the activation energies of diffusion. A hop is a site's lowest of its sort in r²SCAN, even where the defect would sooner ionise. A site has no value where none of that sort was converged, and may have none where its search suggests a lower one, so those that have one needn't be typical. Nor has it one in a method in which the hop is shallow, with a filled level at its start or a counted saddle over the conduction edge or within 0.3 eV of it. Against the RPA at the same structures, 36 barriers of defects with H were on average 12% lower in r²SCAN, and 7 to 8% in HSE06 and DD-PBE0, while HISS's scattered by 12%. For 24 of bare vacancies, the root mean square difference was 5% in HSE06 and DD-PBE0, 10% in r²SCAN and 14% in HISS. Converged again in cells eight times as large, in r²SCAN at the lower cutoff, 61 barriers moved by 0.10 eV (root mean square; 12% of their mean), and most where the defect rearranges the film widely. Nine more had saddles whose filled level lay over r²SCAN's conduction edge or within 0.3 eV of it, and at least four of those ionised. Even with their electrons kept at the defect, the nine fell by 25% on average (17% in HSE06 at those structures), and two by over 75%. We found no measured barrier or rate that is known to be this defect's, so these values are unchecked. Models of films' anneals and transistors' drift that were built on like calculations have missed their tests against measurements."], "members": [{"member": "cell 2, site 126 (In3)", "note": "Its defect led to a lower form of the cell.", "r²SCAN": 1.25, "HSE06": 1.26, "DD-PBE0": 1.27, "HISS": 1.32, "HSE06, relaxed": 1.26}, {"member": "cell 3, site 150 (InGa2Zn)", "r²SCAN": 0.39, "HSE06": 0.48, "DD-PBE0": 0.52, "HISS": 0.63, "HSE06, relaxed": 0.49}, {"member": "cell 4, site 90 (GaZn3)", "r²SCAN": 0.24, "HSE06": 0.29, "DD-PBE0": 0.29, "HISS": 0.31, "HSE06, relaxed": 0.29}, {"member": "cell 5, site 157 (In2GaZn)", "r²SCAN": 0.26, "HSE06": 0.27, "DD-PBE0": 0.28, "HISS": 0.3, "HSE06, relaxed": 0.26}, {"member": "cell 6, site 161 (InGaZn)", "r²SCAN": 0.78, "HSE06": 0.9, "DD-PBE0": 0.94, "HISS": 1.1, "HSE06, relaxed": 0.9}, {"member": "cell 7, site 159 (Ga2Zn)", "r²SCAN": 1.19, "HSE06": 1.15, "DD-PBE0": 1.14, "HISS": 1.1, "HSE06, relaxed": 1.16}, {"member": "cell 8, site 113 (Ga2Zn)", "r²SCAN": 0.28, "HSE06": 0.28, "DD-PBE0": 0.29, "HISS": 0.32, "HSE06, relaxed": 0.29}], "agreement": {"margin": 0.05, "all methods": {"on_each_member's_sign": {"agree": 7, "disagree": 0}, "on_each_pair's_order": {"agree": 17, "disagree": 0, "too_close_to_tell": 4}}, "HSE06 against r²SCAN": {"on_each_member's_sign": {"agree": 7, "disagree": 0}, "on_each_pair's_order": {"agree": 18, "disagree": 0, "too_close_to_tell": 3}, "mean_difference": 0.0343, "mean_absolute_difference_as_percent_of_the_mean_size": 7.3, "mean_absolute_difference_in_changes_between_members_as_percent_of_their_mean_size": 13.0}, "DD-PBE0 against r²SCAN": {"on_each_member's_sign": {"agree": 7, "disagree": 0}, "on_each_pair's_order": {"agree": 18, "disagree": 0, "too_close_to_tell": 3}, "mean_difference": 0.0486, "mean_absolute_difference_as_percent_of_the_mean_size": 10.0, "mean_absolute_difference_in_changes_between_members_as_percent_of_their_mean_size": 16.7}, "HISS against r²SCAN": {"on_each_member's_sign": {"agree": 7, "disagree": 0}, "on_each_pair's_order": {"agree": 17, "disagree": 0, "too_close_to_tell": 4}, "mean_difference": 0.0986, "mean_absolute_difference_as_percent_of_the_mean_size": 19.8, "mean_absolute_difference_in_changes_between_members_as_percent_of_their_mean_size": 30.8}, "HSE06, relaxed against r²SCAN": {"on_each_member's_sign": {"agree": 7, "disagree": 0}, "on_each_pair's_order": {"agree": 18, "disagree": 0, "too_close_to_tell": 3}, "mean_difference": 0.0371, "mean_absolute_difference_as_percent_of_the_mean_size": 7.3, "mean_absolute_difference_in_changes_between_members_as_percent_of_their_mean_size": 12.8}}}]}